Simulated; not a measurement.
{"formula": "NaHgAlCl6", "space_group": "C2", "property": "orbital make-up of the electronic states", "method": {"name": "r²SCAN+rVV10, with Löwdin's projections of the states", "program": "our DFT code", "known_error": "In our tests on 61 crystals, our DFT code and VASP agreed within 0.05 eV on a centre and 1 point on a share nine times in ten, but another choice of orbitals often changes a share by 10 to 60% of itself, and typically moves a centre by 0.1 eV, or by 0.3 for an early metal's d and 0.7 for a metal's p."}, "notes": ["Our DFT code projects the states on free atoms' orbitals, made orthogonal by Löwdin's method, and our own script averages over energy, so counts and shares are approximate.", "A shell's centre is the mean energy of the middle 80% of its filled states, over all its element's atoms, and its marks are the means around their 10% and 90% points. Its count includes its share of the bonds, so a formally empty shell has one too.", "Energies are from the valence-band top, and states are counted down to −17 eV. A shell may have gaps between its marks, so its centre is a mean and needn't be a level. Weight in a distant band can pull a mark far out, and the centre too.", "The shares of the highest filled and the lowest empty state are means over any states that are degenerate with them. Those within 0.3 eV can differ, since a flatter band nearby can outweigh that state.", "These states are calculated without spin–orbit coupling, which would split Hg 5d.", "The remaining notes are on the crystal's structure and ground state.", "The gap of a halide in r²SCAN+rVV10 is typically 25 to 35% too narrow, by our tests."], "caution": "Some of these results are doubtful; see the notes after them.", "values": {"filled_shells": {"Hg 5d": {"electrons_per_atom": 9.9, "centre_eV": -5.17, "lower_mark_eV": -5.9, "upper_mark_eV": -3.7}, "Al 3p": {"electrons_per_atom": 1.5, "centre_eV": null, "lower_mark_eV": null, "upper_mark_eV": -2.0}, "Cl 3p": {"electrons_per_atom": 5.5, "centre_eV": -1.42, "lower_mark_eV": -3.4, "upper_mark_eV": -0.3}}, "shares_within_0.3_eV_of_the_valence_band_top_percent": {"Cl 3p": 96, "Hg 5d": 3, "the rest": 1}, "shares_within_0.3_eV_of_the_conduction_band_bottom_percent": {"Cl 3p": 33, "Hg 5d": 5, "Al 3p": 1, "the rest": 62}, "shares_of_the_highest_filled_state_percent": {"Cl 3p": 95, "Hg 5d": 4}, "shares_of_the_lowest_empty_state_percent": {"Cl 3p": 29, "Hg 5d": 5, "Al 3p": 1, "the rest": 65}}, "structure": {"cell": {"a": 6.491, "b": 13.791, "c": 5.843, "beta": 100.05}, "sites": [["Na", "2a", 0, 0, 0], ["Hg", "2b", 0, 0.34, 0.5], ["Al", "2a", 0, 0.5913, 0], ["Cl", "4c", 0.1816, 0.8351, 0.2578], ["Cl", "4c", 0.2243, 0.659, 0.824], ["Cl", "4c", 0.1937, 0.5023, 0.2597]], "relaxed_in": "r²SCAN+rVV10", "starting_structure": "a calculated one from the Alexandria database"}, "ground_state": {"method": "r²SCAN+rVV10", "program": "our DFT code", "energy_above_hull_meV_per_atom": 60, "magnetic_order": "none"}, "notes_on_the_results": {"notes": ["Part of Al 3p lies far down, among the s bands, which pull its lower mark down to −14.0 eV, and can pull its centre too, which comes out at −7.38 eV, so neither is given as a value.", "The rest of the states lies in shells that aren't named, such as most elements' outer s, or in no orbital, as between the atoms. At the conduction-band bottom it is so large that the named shells are a poor description. Most metals' empty p shells aren't projected on, so their neighbours' counts and shares take in part of that weight.", "The remaining notes are on the crystal's structure and ground state.", "The crystal's relaxation moved far from the starting structure."]}, "run_times": {"this_property": ["Our DFT code, r²SCAN+rVV10 single point with density of states (9 atoms, 5×5×5 k-mesh, 10×10×10 k-mesh for the density of states): 52 s on 16 vCPUs (Intel Xeon)."]}}